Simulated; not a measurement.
{"formula": "Ta2S3", "space_group": "P6_322", "property": "vacancy", "of": {"defect": "Ta vacancy", "charge": 0}, "method": {"name": "r²SCAN supercell, relaxed in a fixed cell", "program": "dft", "known_error": "In 25 pure metals the vacancy's energy was 0.3 eV from the measured one on average and up to 1.1 eV off, and five vacancies other than O's in compounds with a gap were 0.2 to 1.1 eV too low; no alloy or metallic compound was checked, and of magnetic compounds only two oxides, whose O vacancies were 0.3 and 0.9 eV too high."}, "notes": ["Only the neutral defect was calculated, though in a crystal with a gap a charged one may cost less.", "An element's sites are numbered in the order in which the structure lists them.", "The values leave out spin–orbit coupling.", "The remaining notes are on the crystal's structure and ground state.", "The magnetic orders were compared without spin–orbit coupling, which is strong on Ta, and can change which is lowest.", "r²SCAN can choose the wrong magnetic order, or give one to a crystal that really has none."], "caution": "The crystal's structure or ground state is in some doubt; see the notes after the results.", "values": {"formation_energy_with_its_atom_put_in_its_element_eV": null, "element_as": null, "change_of_net_moment_muB": null}, "structure": {"cell": {"a": 5.763, "c": 12.631}, "sites": [["Ta", "2a", 0, 0, 0], ["Ta", "2c", "1/3", "2/3", 0.25], ["Ta", "4f", "1/3", "2/3", 0.5024], ["S", "12i", -0.0014, 0.3316, 0.8754]], "relaxed_in": "r²SCAN", "starting_structure": "a guess, made by putting other elements into another crystal's structure, and relaxing or resizing it with learned potentials"}, "ground_state": {"method": "r²SCAN", "program": "dft", "energy_above_hull_meV_per_atom": 0, "magnetic_order": "antiferromagnetic"}, "notes_on_the_results": {"notes": ["Its energy isn't settled. The electrons or holes that it frees crowd the bands of so small a supercell, which can make its energy far too high. In a supercell of 60 atoms that repeats every 10.0 Å, the calculation gave −0.51 eV for the vacancy on Ta2, against bcc Ta (space group Im-3m). That is after 0.89 eV was taken off, by an estimate, for electrons or holes that crowd the bands. The cell's net moment changed by 1.14 μB. A lone vacancy's energy in this crystal may be very different, so nothing here counts as a value. A learned potential (PET-OMat) gave DFT its first guess. Six further starting structures for DFT, on one of the sites, had a new bond or two between the vacancy's anions, or one anion moved into the empty site. Those gave no clearly lower form.", "The remaining notes are on the crystal's structure and ground state.", "Calculated moments can open a gap as narrow as this crystal's in one that is really a metal, as r²SCAN's do in TaSe₂, though a real gap may also be wider."]}, "run_times": {"this_property": ["The learned potential PET-OMat, relaxations of a supercell with a vacancy (59 atoms, 3 defect positions): 33 s on 16 vCPUs (AMD EPYC).", "r²SCAN relaxation in a fixed cell, 8 runs (18 k-points, spin-polarised): from 51 s (60 atoms, 4 steps) to 6.8 min (59 atoms, 16 steps) on 16 vCPUs (AMD EPYC), summing to 20 min.", "r²SCAN single point, 10 runs (spin-polarised): from 19 s (20 atoms, 144 k-points) to 83 s (59 atoms, 18 k-points) on 16 vCPUs, summing to 9.0 min.", "r²SCAN single point (20 atoms, 54 k-points, spin-polarised): 26 s on 4 vCPUs (AMD EPYC).", "Together these used 7.9 vCPU-hours.", "Its runs, timed or not, include those on the perfect crystal, but not any shared ones behind its element's energy."]}}